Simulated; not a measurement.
{"formula": "TlPdPaS3", "space_group": "Cmcm", "property": "electric field gradients and quadrupole couplings", "method": {"name": "r²SCAN+rVV10", "program": "dft", "known_error": "In our tests on 74 crystals, 83 quadrupole couplings of various elements lay typically 10% from the measured ones, and within 25% four times in five, though small ones can be far off."}, "notes": ["The gradients are for atoms at rest. Vzz is the tensor's principal value of largest size. A coupling is the size of eQVzz/h, for the isotope's tabulated quadrupole moment Q (Stone, IAEA, INDC(NDS)-0833, 2021). A site's number counts its element's sites in the structure's order.", "Spin–orbit coupling is left out, which can move the gradients at and beside Tl and Pa. In our tests it moved some heavy elements' by next to nothing, and Bi's in Bi₂Se₃ by over half.", "We haven't compared a gradient at Tl with measurement, so the known error doesn't cover it.", "The remaining notes are on the crystal's structure and ground state.", "Few compounds of Pa have been made, so a missing competing phase is likelier than usual.", "Without spin–orbit coupling, a narrow gap in r²SCAN+rVV10 of a compound of Sb, Te, Hg or Tl can be too wide as well as too narrow.", "With spin–orbit coupling a gap in r²SCAN+rVV10 is usually too narrow, so it needn't be nearer the real one than the gap without."], "structure": {"cell": {"a": 3.99, "b": 13.522, "c": 10.253}, "sites": [["Tl", "4c", 0, 0.2521, 0.25], ["Pd", "4c", 0, 0.5555, 0.25], ["Pa", "4a", 0, 0, 0], ["S", "4c", 0, 0.9444, 0.25], ["S", "8f", 0, 0.37, 0.536]], "relaxed_in": "r²SCAN+rVV10", "starting_structure": "a calculated one from the Alexandria database"}, "values": {"sites": {"Tl": {"Vzz_1e21_V_per_m2": -9.31, "asymmetry": 0.5}, "Pd": {"Vzz_1e21_V_per_m2": null}, "Pa": {"Vzz_1e21_V_per_m2": null}, "S1": {"Vzz_1e21_V_per_m2": -4.99, "asymmetry": 0.53, "Vzz_axis": "along c", "isotope": "33S", "quadrupole_coupling_size_MHz": 8.38, "highest_NQR_line_MHz": 4.38}, "S2": {"Vzz_1e21_V_per_m2": 5.64, "asymmetry": 0.01, "Vzz_axis": "at 16° to its shortest bond (to Pd)", "isotope": "33S", "quadrupole_coupling_size_MHz": 9.46, "highest_NQR_line_MHz": 4.73}}}, "ground_state": {"method": "r²SCAN+rVV10", "program": "dft", "energy_above_hull_meV_per_atom": 0, "magnetic_order": "none"}, "notes_on_the_results": {"notes": ["In 10²¹ V/m², Vzz comes out as −0.89 (asymmetry 0.78) at Pd. That isn't given as a value, since it's what is left of large parts that cancel, on which our codes have disagreed.", "In 10²¹ V/m², Vzz comes out as +24.0 (asymmetry 0.36) at Pa. That isn't given as a value, since the f shell may be partly filled, and this calculation can't be relied on for which of its orbitals are filled.", "By Löwdin's projections, S1's p orbital along the axis of Vzz holds 1.48 electrons, and the two across it 1.48 each on average; S2's p orbital along the axis of Vzz holds 1.45 electrons, and the two across it 1.50 each on average. These counts move charge from anions to cations, so they compare only between sites with like neighbours, and to about 0.03 electron. In our tests an imbalance of under 0.2 electron followed the gradient poorly."]}, "run_times": {"this_property": ["r²SCAN+rVV10 single point with electric field gradients (12 atoms, 144 k-points): 95 s on 4 vCPUs (Intel Xeon).", "r²SCAN+rVV10 single point (12 atoms, 144 k-points): 99 s on 4 vCPUs (Intel Xeon).", "Together these used 13 vCPU-minutes."]}}